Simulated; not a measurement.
{"formula": "Y4Zr2In3N3", "space_group": "C2/c", "property": "Bader charges", "method": {"name": "r²SCAN, with Bader's analysis of the density", "program": "our DFT code", "known_error": "In our tests on over 100 crystals, our DFT code's and VASP's mean charges of an element differed by 0.01 e in the median, and by about 0.3 e at most, in perchlorates, where our DFT code's match a calculation with all the electrons."}, "notes": ["A Bader charge is not an oxidation state: in a salt it's usually smaller, and in an alloy it also counts how the atoms share the space.", "Our own script averages the atoms' charges, and gives any maximum of the density on a bond between two like atoms of a non-metal or metalloid to those atoms.", "Electrons between the atoms, as in an electride, count as an atom's unless the density has a maximum there."], "values": {"mean_charges_e": {"Y": 1.62, "Zr": 1.5, "In": -1.15, "N": -2.02}, "mean_basin_volumes_Å3": {"Y": 15.6, "Zr": 16.0, "In": 32.7, "N": 15.0}}, "structure": {"cell": {"a": 10.391, "b": 6.003, "c": 15.641, "beta": 102.92}, "sites": [["Y", "8f", 0.113, 0.0787, 0.0882], ["Y", "8f", 0.2181, 0.0862, 0.4118], ["Zr", "8f", 0.0602, 0.4145, 0.9247], ["In", "4e", 0, 0.8785, 0.25], ["In", "8f", 0.1477, 0.4353, 0.2488], ["N", "4c", 0.25, 0.25, 0], ["N", "8f", 0.0794, 0.2615, 0.5]], "relaxed_in": "r²SCAN", "starting_structure": "a calculated one from the Open Quantum Materials Database"}, "ground_state": {"method": "r²SCAN", "program": "our DFT code", "energy_above_hull_meV_per_atom": 77, "magnetic_order": "none"}, "run_times": {"this_property": ["Our DFT code, r²SCAN single point with Bader charges (24 atoms, 200 k-points): 39 s on 16 vCPUs (Intel Xeon)."]}}